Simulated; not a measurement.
{"formula": "CsMnBr3", "space_group": "P6_3/mmc", "property": "the elastic constants, and the bulk, shear and Young's moduli", "method": {"name": "small strains, starting from the crystal as relaxed in vdW-DF3-opt2", "program": "VASP 6.6.1", "run_in": "vdW-DF3-opt2", "as_run": ["VASP strained the relaxed crystal, in vdW-DF3-opt2."], "in_general": "The cell is strained slightly along each independent direction, its atoms are relaxed, and the elastic constants are read from the stresses, in the ground state's own method and magnetic order. The moduli are Hill's means for a dense polycrystal at 0 K. They say how a perfect crystal gives at first, and nothing of when it yields or breaks. Our DFT code, VASP or ABINIT gives the forces and stresses, and our own scripts fit the constants to them. Outside our DFT code they also relax the atoms, and they correct VASP's stress for its cutoff."}, "notes": ["VASP strained the relaxed crystal, in vdW-DF3-opt2."], "structure": {"cell": {"a": 7.525, "c": 6.33}, "sites": [["Cs", "2c", "1/3", "2/3", 0.25], ["Mn", "2a", 0, 0, 0], ["Br", "6h", 0.8355, 0.671, 0.25]], "relaxed_in": "vdW-DF3-opt2", "starting_structure": "a measured one from the Crystallography Open Database"}, "values": {"bulk_modulus_in_GPa": 19, "shear_modulus_in_GPa": 9, "Young's_modulus_in_GPa": 23}, "notes_on_the_results": {"notes": ["Elastic constants in GPa (atoms relaxed under strains of about 1%, x along a and y in the plane of a and b): C₁₁ = 34.7, C₁₂ = 12.2, C₁₃ = 8.2, C₃₃ = 43.8, C₄₄ = 5.1.", "A polycrystal, by Hill's mean: bulk modulus 18.9 GPa, shear modulus 8.9 GPa, Young's modulus 23.2 GPa, Poisson's ratio 0.30."]}, "run_times": {"this_calculation": ["The learned potential PET-OMat, finite-difference Hessian to precondition DFT's relaxation, 5 runs (10 atoms): 7 to 9 s each on 4 vCPUs (Intel Xeon), summing to 43 s.", "VASP, vdW-DF3-opt2 relaxation in a fixed cell for the elastic constants, 5 runs (10 atoms, 80 k-points, spin-polarised): from 3.1 min (2 steps) to 6.9 min (3 steps) on 16 vCPUs, summing to 24 min.", "Together these used 6.4 vCPU-hours."]}}